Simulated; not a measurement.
{"formula": "BaTeSe3", "space_group": "P2_1/c", "property": "relaxed structure and formation energy", "method": {"name": "r²SCAN+rVV10", "program": "dft"}, "notes": ["DFT took every step of the relaxation. No distortion of lower symmetry was looked for, except any that an order of spins or orbitals brings, so the crystal may be unstable against one.", "The values with spin–orbit coupling rest on a further run, with no atom moved. All the others leave it out.", "The hull is built from a list of measured and predicted phases of these elements, in the same method. Most of those were relaxed by a learned potential and then loosely by DFT, which in a few left the potential's cell as it was.", "The states at the Fermi level are averaged over about 0.1 eV.", "A label such as Se1 counts that element's sites, in the structure's order.", "The formation energy is relative to bcc Ba, trigonal Te and trigonal Se."], "caution": "Some of these results are doubtful; see the notes after them.", "values": {"formation_energy_eV_per_atom": -1.001, "energy_above_hull_meV_per_atom": 32, "cohesive_energy_eV_per_atom": 3.57, "band_gap_eV": 0.0, "states_at_fermi_level_per_eV_per_atom": 0.17, "unenhanced_sommerfeld_coefficient_mJ_per_K2_per_mol_of_atoms": 0.4, "density_g_per_cm3": 5.53, "volume_Å3_per_atom": 30.11, "magnetic_order": "none", "formation_energy_with_spin_orbit_eV_per_atom": -0.999, "band_gap_with_spin_orbit_eV": 0.0, "states_at_fermi_level_with_spin_orbit_per_eV_per_atom": 0.18, "dimensions_of_bonding": 3, "is_polar": false, "nearest_neighbours_Å": {"Se–Se": 2.4, "Te–Se": 2.58, "Ba–Se": 3.29}, "neighbours": {"Ba": "9 Se at 3.29 to 3.65 Å", "Te": "4 Se (2 at 2.58 to 2.59 and 2 at 3.03 to 3.07 Å, the nearest two 101° apart)", "Se1": "2 Te at 2.59 and 3.03 Å (114° apart) and 2 Ba at 3.38 and 3.45 Å", "Se2": "1 Te at 2.58 Å and 4 Ba at 3.33 to 3.48 Å", "Se3": "1 Se at 2.40 Å, 1 Te at 3.07 Å and 3 Ba (1 at 3.29, 1 at 3.33 and 1 at 3.65 Å)"}, "lowest_mixture_of_other_formulas": [{"formula": "BaSe3", "space_group": "P-42_1m", "share_of_atoms": 0.8, "formation_energy_eV_per_atom": -1.266, "structure_is_from": "the Materials Project"}, {"formula": "Te", "share_of_atoms": 0.2}], "energy_above_that_mixture_meV_per_atom": 12, "lower_form_from_a_second_start": {"space_group": "Pnma", "cell": {"a": 8.86, "b": 4.243, "c": 15.294}, "sites": [["Ba", "4c", 0.0953, 0.25, 0.1732], ["Te", "4c", 0.3303, 0.25, 0.9352], ["Se", "4c", 0.1881, 0.25, 0.7858], ["Se", "4c", 0.3544, 0.25, 0.498], ["Se", "4c", 0.4755, 0.25, 0.1183]]}}, "structure": {"cell": {"a": 4.718, "b": 15.308, "c": 8.34, "beta": 90.95}, "sites": [["Ba", "4e", 0.2031, 0.1725, 0.0902], ["Te", "4e", 0.2241, 0.5788, 0.8404], ["Se", "4e", 0.2159, 0.1137, 0.4892], ["Se", "4e", 0.2814, 0.7245, 0.6884], ["Se", "4e", 0.346, 0.5055, 0.3846]], "relaxed_in": "r²SCAN+rVV10", "before_relaxation": {"source": "a calculated one from the Alexandria database", "space_group": "P2_1/c", "cell": {"a": 4.766, "b": 15.509, "c": 8.495, "beta": 90.97}, "sites": [["Ba", "4e", 0.2304, 0.1756, 0.0955], ["Te", "4e", 0.2193, 0.5765, 0.8374], ["Se", "4e", 0.229, 0.1105, 0.494], ["Se", "4e", 0.2553, 0.7229, 0.6843], ["Se", "4e", 0.3465, 0.5013, 0.384]]}}, "notes_on_the_results": {"notes": ["Through its 9 Se, Ba shares faces with 4 Ba, edges with 2 Ba and 3 Te, and corners with 4 Ba and 5 Te. Through its 4 Se, Te shares edges with 3 Ba, and corners with 5 Ba and 2 Te (Te–Se–Te 114°).", "Started from a learned potential's guess instead, DFT relaxes the crystal into another form, with space group Pnma and 28.75 Å³ per atom, which is 31 meV per atom lower.", "Neighbours in that form: Ba has 9 Se at 3.34 to 3.47 Å. Te has 6 Se (1 at 2.61, 4 at 2.85 and 1 at 3.08 Å) [TeSe₆ octahedron, uneven bonds, angles 84 to 96°]. Se1 has 1 Te at 2.61 Å and 4 Ba (2 at 3.34 and 2 at 3.35 Å). Se2 has 2 Te at 2.85 Å (96° apart) and 3 Ba (1 at 3.38 and 2 at 3.45 Å). Se3 has 3 Te (2 at 2.85 and 1 at 3.08 Å) and 2 Ba at 3.36 and 3.47 Å.", "The other values and the later notes are of the crystal, and not of that form.", "The crystal lies 32 meV per atom above another structure of this formula, one built by analogy with a form of BaTeS₃, in space group Pnma. That structure has a formation energy of −1.033 eV per atom and 31.3 Å³ per atom, and is listed with 20 atoms in its primitive cell. On its own mesh of k-points, that structure's gap is 1.5 eV in r²SCAN+rVV10.", "No moments survive from a start with parallel spins.", "Its electrons could fill whole bands, but these overlap the next by at least 1.53 eV."], "on_the_method": {"known_error": "On compounds with a large volume per atom in our tests, it missed measured formation enthalpies by 0.06 eV per atom and volumes by 1.7% on average. Its competing phases and elements may have used any of our builds. Put on one zero, their energies agreed within 0.13 meV per atom in nine of ten, but about one magnetic run in fifty ended in another state."}}, "run_times": {"relaxation_and_ground_state": ["The learned potential PET-MAD, first guess at the structure, which DFT may not use (20 atoms): 14 s on 4 vCPUs (Intel Xeon).", "r²SCAN+rVV10 single point, 6 runs (20 atoms): from 9 s (24 k-points, spin-polarised, light settings) to 23 s (162 k-points) on 16 vCPUs, summing to 95 s.", "r²SCAN+rVV10 single point (20 atoms, 24 k-points, light settings): 23 s on 4 vCPUs (Intel Xeon).", "r²SCAN+rVV10 relaxation, 4 runs (20 atoms): from 24 s (24 k-points, 6 steps) to 46 s (64 k-points, 9 steps) on 16 vCPUs, summing to 2.5 min.", "r²SCAN+rVV10 single point with band energies (20 atoms, 80 k-points, bands at 140 k-points): 41 s on 16 vCPUs (AMD EPYC).", "r²SCAN+rVV10 single point with density of states (20 atoms, 30 k-points, 240-point k-mesh for the density of states): 26 s on 16 vCPUs (AMD EPYC).", "r²SCAN+rVV10+SOC single point with density of states (20 atoms, 30 k-points, 240-point k-mesh for the density of states): 86 s on 16 vCPUs (Intel Xeon).", "Together these used 1.8 vCPU-hours."]}}